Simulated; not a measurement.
{"formula": "YScNi2Ga2", "space_group": "P-3m1", "property": "electric field gradients and quadrupole couplings", "method": {"name": "r²SCAN", "program": "our DFT code", "known_error": "In our tests on 74 crystals, 83 quadrupole couplings of various elements lay typically 10% from the measured ones, and within 25% four times in five, though small ones can be far off."}, "notes": ["The gradients are for atoms at rest. Vzz is the tensor's principal value of largest size. A coupling is the size of eQVzz/h, for the isotope's tabulated quadrupole moment Q (Stone, IAEA, INDC(NDS)-0833, 2021).", "The gradient at Ni is less sure than the known error says. In our repeats of gradients over 0.3 × 10²¹ V/m² that passed our other checks, our DFT code's and VASP's sizes differed by over a quarter at 17 of 48 sites of Ni and 12 of 44 of Ir, against 4% of all others."], "caution": "Some of these results are doubtful; see the notes after them.", "values": {"sites": {"Y": {"Vzz_1e21_V_per_m2": -4.98, "asymmetry": 0.0}, "Sc": {"Vzz_1e21_V_per_m2": 0.26, "asymmetry": 0.0, "isotope": "45Sc", "quadrupole_coupling_size_MHz": 1.37, "highest_NQR_line_MHz": 0.295}, "Ni": {"Vzz_1e21_V_per_m2": 5.2, "asymmetry": 0.0, "isotope": "61Ni", "quadrupole_coupling_size_MHz": 20.4, "highest_NQR_line_MHz": 10.2}, "Ga": {"Vzz_1e21_V_per_m2": 11.9, "asymmetry": 0.0, "Vzz_axis": "along c", "isotope": "69Ga", "quadrupole_coupling_size_MHz": 49.1, "highest_NQR_line_MHz": 24.5}}}, "structure": {"cell": {"a": 4.222, "c": 6.617}, "sites": [["Y", "1a", 0, 0, 0], ["Sc", "1b", 0, 0, 0.5], ["Ni", "2d", "1/3", "2/3", 0.2961], ["Ga", "2d", "1/3", "2/3", 0.7139]], "relaxed_in": "r²SCAN", "starting_structure": "a calculated one from the Alexandria database"}, "ground_state": {"method": "r²SCAN", "program": "our DFT code", "energy_above_hull_meV_per_atom": 8, "magnetic_order": "none"}, "notes_on_the_results": {"notes": ["By Löwdin's projections, Ga's p orbital along the axis of Vzz holds 0.80 electrons, and the two across it 0.99 each on average. These counts move charge from anions to cations, so they compare only between sites with like neighbours, and to about 0.03 electron. In our tests an imbalance of under 0.2 electron followed the gradient poorly.", "At Y, Sc and Ni, a coarser mesh of k-points may change the gradient by up to a quarter, or by 0.04 × 10²¹ V/m² where it is small."]}, "run_times": {"this_property": ["Our DFT code, r²SCAN single point with electric field gradients (6 atoms, 4,500 k-points): 18 s on 16 vCPUs (AMD EPYC).", "Our DFT code, r²SCAN single point with electric field gradients (6 atoms, 2,250 k-points): 30 s on 4 vCPUs (AMD EPYC).", "Our DFT code, r²SCAN single point (6 atoms, 972 k-points): 20 s on 4 vCPUs (AMD EPYC).", "Together these used 8.1 vCPU-minutes."]}}